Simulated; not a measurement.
{"formula": "C9H6N12S4Zn4", "space_group": "R3m", "property": "band gap", "method": {"name": "HSE06, without phonons or spin–orbit coupling, but for the values that name the coupling", "program": "dft"}, "values": {"band_gap_eV": 4.87, "gap_type": "direct", "valence_top_at": "Γ", "conduction_bottom_at": "Γ", "least_direct_gap_eV": 4.87, "band_gap_with_spin_orbit_eV": 4.86}, "structure": {"cell": {"a": 13.964, "c": 8.089}, "sites": [["Zn", "3a", 0, 0, 0], ["Zn", "9b", 0.0812, 0.9188, 0.4363], ["C", "9b", 0.1228, 0.8772, 0.8883], ["C", "18c", 0.1113, 0.3744, 0.2948], ["N", "9b", 0.0763, 0.9237, 0.9304], ["N", "9b", 0.1561, 0.8439, 0.3381], ["N", "18c", 0.1856, 0.4692, 0.2292], ["H", "18c", 0.0257, 0.3508, 0.3121], ["S", "3a", 0, 0, 0.2904], ["S", "9b", 0.1862, 0.8138, 0.8251]], "relaxed_in": "r²SCAN+rVV10", "starting_structure": "a measured one from the Crystallography Open Database"}, "ground_state": {"method": "r²SCAN+rVV10", "program": "dft", "energy_above_hull_meV_per_atom": 216, "band_gap_eV": 3.95, "magnetic_order": "none"}, "notes_on_the_results": {"notes": ["The gap with spin–orbit coupling is HSE06's, less the 0.01 eV that the coupling takes from the gap in r²SCAN on this structure."], "on_the_method": {"known_error": "In our tests on crystals other than halides to which it gave 4 to 6 eV, HSE06 missed 14 measured band gaps by 0.4 eV on average, nearly always too narrow, and 28 edges of absorption by as much, either way."}}, "run_times": {"this_property": ["HSE06 single point with band energies (35 atoms, 3×3×3 k-mesh, bands at 3 k-points): 65 s on 16 vCPUs (AMD EPYC).", "r²SCAN single point (35 atoms, 3×3×3 k-mesh): 18 s on 4 vCPUs (AMD EPYC).", "r²SCAN single point (35 atoms, 5×5×5 k-mesh): 13 s on 16 vCPUs (AMD EPYC).", "r²SCAN single point with band energies (35 atoms, 3×3×3 k-mesh, bands at 37 k-points): 18 s on 16 vCPUs (AMD EPYC).", "r²SCAN single point with band energies (35 atoms, 3×3×3 k-mesh, bands at 3 k-points): 21 s on 4 vCPUs (AMD EPYC).", "r²SCAN+SOC single point with band energies (35 atoms, 3×3×3 k-mesh, with a search for the band edges over many further k-points): 61 s on 16 vCPUs (AMD EPYC).", "Together these used 44 vCPU-minutes.", "Of these, the runs added for a study of the band edges with spin–orbit coupling (methods run: r²SCAN, r²SCAN+SOC) used 27 vCPU-minutes.", "A calculation may also rest on runs that weren't added for it."]}}